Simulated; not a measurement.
{"formula": "LaMgMnSnO6", "space_group": "Pc", "property": "Mössbauer parameters", "of": {"nucleus": "119Sn"}, "method": {"name": "r²SCAN", "program": "dft", "known_error": "In our tests its isomer shifts missed 27 measured ones by 0.12 mm/s on average, and its splittings were typically a quarter off, and too large for tin(II)."}, "notes": ["The parameters are for atoms at rest. Velocities are for the γ ray of 23.87 keV. They are calculated without the U, on the structure and in the magnetic order that r²SCAN+U gave. The splitting has the sign of eQVzz, for the excited level's tabulated quadrupole moment Q of −132 mb (Stone, IAEA, INDC(NDS)-0833, 2021).", "The hyperfine field rests on the calculated magnetic order, leaves out its orbital and dipolar parts, and isn't given as a value. At Sb in Pd₂MnSb it was 15% too large (Phys. Rev. C 13, OSTI 7362589).", "The isomer shift is against CaSnO₃ or SnO₂, from the density at the nucleus by a straight line that is fitted to the measured shifts of 27 sites. How well it ranks similar crystals hasn't been tested.", "Spin–orbit coupling is left out, which can move the gradients at and beside Sn. In our tests it moved some heavy elements' by next to nothing, and Bi's in Bi₂Se₃ by over half.", "The gradients are those of the magnetic state, whose order, uneven filling of the orbitals or slight distortion can give a site a gradient or an asymmetry that the structure's symmetry forbids.", "The remaining notes are on the crystal's structure and ground state.", "In our tests on oxides, the gap in r²SCAN with a U missed measured ones by 0.5 eV on average, and was about as often too wide as too narrow.", "r²SCAN+U can choose the wrong magnetic order, or give one to a crystal that really has none."], "caution": "The crystal's structure or ground state is in some doubt; see the notes after the results.", "values": {"sites": {"Sn": {"isomer_shift_mm_per_s": 0.21, "quadrupole_splitting_mm_per_s": 0.76, "Vzz_1e21_V_per_m2": -9.04, "asymmetry": 0.27, "Vzz_axis": "towards a neighbouring O", "contact_hyperfine_field_T": null}}}, "structure": {"cell": {"a": 5.31, "b": 5.493, "c": 9.609, "beta": 121.31}, "sites": [["Mg", "2a", 0, 0.1896, 0], ["La", "2a", 0.4451, 0.289, 0.4916], ["Mn", "2a", 0.2043, 0.2499, 0.7429], ["Sn", "2a", 0.7152, 0.2496, 0.2429], ["O", "2a", 0.0621, 0.0136, 0.308], ["O", "2a", 0.3404, 0.458, 0.1854], ["O", "2a", 0.4063, 0.0249, 0.6757], ["O", "2a", 0.6342, 0.2848, 1.0127], ["O", "2a", 0.8585, 0.1894, 0.4822], ["O", "2a", 0.9869, 0.4414, 0.8184]], "relaxed_in": "r²SCAN+U (U = 1.7 eV on Mn)", "starting_structure": "a guess, made by putting other elements into a known structure and scaling its cell"}, "ground_state": {"method": "r²SCAN+U", "program": "dft", "energy_above_hull_meV_per_atom": 127, "magnetic_order": "antiferromagnetic"}, "notes_on_the_results": {"notes": ["At Sn the calculation gives a contact hyperfine field of size 1.9 T.", "By Löwdin's projections, Sn's valence shell holds 0.82 s and 1.56 p electrons, of which the p orbital along the axis of Vzz holds 0.53 electrons, and the two across it 0.51 each on average. These counts move charge from anions to cations, so they compare only between sites with like neighbours, and to about 0.03 electron. In our tests an imbalance of under 0.2 electron followed the gradient poorly. In a few test crystals an s electron was worth about +3.6 mm/s of shift, and a p electron −0.4.", "The remaining notes are on the crystal's structure and ground state.", "The electrons with a U may settle in several states, and this is the lowest that a search found in this cell."]}, "run_times": {"this_property": ["r²SCAN single point, 3 runs (20 atoms, spin-polarised): from 18 s (36 k-points) to 80 s (168 k-points) on 16 vCPUs (AMD EPYC), summing to 2.6 min.", "r²SCAN single point with electric field gradients (20 atoms, 168 k-points, spin-polarised): 68 s on 16 vCPUs (AMD EPYC).", "Together these used 59 vCPU-minutes."]}}